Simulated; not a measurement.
{"formula": "BaGaAlO4", "space_group": "C2", "property": "effective masses", "method": {"name": "r²SCAN without spin–orbit coupling or phonons, as the bare bands' conductivity masses, averaged over each edge's carriers at 300 K", "program": "The DFT code and BoltzTraP2 26.3.1", "known_error": "We have no test on bands as narrow as its holes', whose masses depend strongly on the functional, and whose real carriers often hop as small polarons, while in our tests the electrons' masses of 12 semiconductors were 8% off HSE06's."}, "notes": ["A carrier's mass is the harmonic mean over directions.", "The distance to the next band is the least at one k-point, among the states within 0.1 eV of the edge.", "The remaining notes are on the crystal's structure and ground state.", "The gap in r²SCAN is typically 20 to 30% too narrow, by our tests."], "caution": "The crystal's structure or ground state is in some doubt; see the notes after the results.", "values": {"electron_mass_mₑ": 0.44, "electron_masses_by_direction_mₑ": {"at 5° from a": 0.41, "along b": 0.43, "at 5° from the normal to the ab plane": 0.48}, "electron_density_of_states_mass_mₑ": 0.43, "effective_density_of_conduction_states_at_300_K_per_cm3": 7.1e+18, "conduction_bottom_at": "Γ", "distance_to_the_next_conduction_band_eV": 1.89, "hole_mass_mₑ": 3.5, "hole_masses_by_direction_mₑ": {"at 17° from a": 1.9, "at 17° from the normal to the ab plane": 3.9, "along b": 12}, "hole_density_of_states_mass_mₑ": 3.9, "effective_density_of_valence_states_at_300_K_per_cm3": 2e+20, "valence_top_at": "Γ", "distance_to_the_next_valence_band_eV": 0.11}, "structure": {"cell": {"a": 9.174, "b": 5.258, "c": 8.92, "beta": 91.87}, "sites": [["Ba", "4c", 0.008, 0, 0.2401], ["Ga", "4c", 0.1655, 0.4706, 0.5552], ["Al", "4c", 0.1669, 0.5218, 0.9451], ["O", "2a", 0, 0.6474, 0], ["O", "2b", 0, 0.2889, 0.5], ["O", "4c", 0.1657, 0.5812, 0.7508], ["O", "4c", 0.1794, 0.7488, 0.4356], ["O", "4c", 0.1829, 0.1938, 0.9804]], "relaxed_in": "r²SCAN", "starting_structure": "a calculated one from the Materials Project"}, "ground_state": {"method": "r²SCAN", "program": "dft", "energy_above_hull_meV_per_atom": 14, "magnetic_order": "none"}, "notes_on_the_results": {"notes": ["The remaining notes are on the crystal's structure and ground state.", "The crystal's relaxation moved far from the starting structure."]}, "run_times": {"this_property": ["r²SCAN single point with band energies, 5 runs (14 atoms, 50 k-points): from 9 s (bands at 134 k-points) to 18 s (bands at 320 k-points) on 16 vCPUs (AMD EPYC), summing to 68 s.", "r²SCAN single point with band energies (14 atoms, 50 k-points, bands at 14 k-points): 16 s on 4 vCPUs (AMD EPYC).", "BoltzTraP2, band interpolation and Boltzmann transport (14 atoms, 6 bands, 491 irreducible k-points): 36 s on 4 vCPUs (Intel Xeon).", "Together these used 22 vCPU-minutes."]}}